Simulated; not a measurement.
{"formula": "BaCu2SnSe4", "space_group": "I222", "property": "spin–orbit splittings at the band edges", "method": {"name": "r²SCAN with spin–orbit coupling", "program": "dft", "known_error": "In our tests on 11 semiconductors with no atom heavier than tellurium, r²SCAN's split-off energies were typically 5% under the measured ones (in Carrier and Wei, arXiv:cond-mat/0403409), while its gaps are usually too narrow, and its spin splittings have had only one test against measurement (Sakano et al., arXiv:1205.3005)."}, "notes": ["The bands, and so the gap, were made self-consistent with spin–orbit coupling, with no atom moved.", "Coordinates of k are in the reciprocal axes of the conventional cell.", "The remaining notes are on the crystal's structure and ground state.", "r²SCAN+rVV10 puts Cu's and Ag's filled d levels too high, so such a compound's gap is typically 0.6 to 1.1 eV too narrow, and can close."], "caution": "Some of these results are doubtful; see the notes after them.", "structure": {"cell": {"a": 6.651, "b": 7.697, "c": 8.343}, "sites": [["Ba", "2a", 0, 0, 0], ["Cu", "4j", 0, 0.5, 0.1565], ["Sn", "2c", 0, 0, 0.5], ["Se", "8k", 0.2283, 0.1833, 0.3221]], "relaxed_in": "r²SCAN+rVV10", "starting_structure": "a calculated one from the Alexandria database"}, "values": {"r²SCAN_gap_without_the_coupling_eV": 0.61, "r²SCAN_gap_with_the_coupling_eV": 0.61, "valence_top_at": "zone-boundary point k = (0, 0, 1)", "conduction_bottom_at": "zone-boundary point k = (0, 0, 1)", "valence_spin_splitting_meV": 0, "valence_spin_splitting_coefficient_α_eV_Å": 0.09, "conduction_spin_splitting_meV": 0, "conduction_spin_splitting_coefficient_α_eV_Å": 0.08}, "measured": ["Measured on BaCu2SnSe4 (Ama2): band gap 1.72 eV (powder).", "Measured on Cu2BaSnSe4 (orthorhombic, Ama2): band gap 1.72 eV."], "ground_state": {"method": "r²SCAN+rVV10", "program": "dft", "energy_above_hull_meV_per_atom": 46, "magnetic_order": "none"}, "notes_on_the_results": {"notes": ["r²SCAN's gap with the coupling, 0.61 eV, is well under HSE06's with spin–orbit coupling, 1.33, which can make the spin splittings many times too large.", "Without the coupling, neither edge is a threefold level that lies clear of the other bands, so no split-off energy is given.", "Spins at the valence edge: the band's two branches lie within 1 meV of each other. Near the zone-boundary point k = (0, 0, 1) they part by 2αk, with a linear coefficient α of 0.09 eV Å along [0 1 0] and 0.06 across it. The spins point towards the point or away from it, in a radial pattern, one way where k lies along [1 0 0] and the other way where it lies across that. Their component along any one axis makes up at most 57% of their squared length, with each direction of k weighted by its splitting squared. Rashba's pattern makes up 0% of the spins' squared length, with the same weights.", "Spins at the conduction edge: the band's two branches lie within 1 meV of each other. Near the zone-boundary point k = (0, 0, 1) they part by 2αk, with a linear coefficient α of 0.08 eV Å across [0 1 0] and next to nothing along it. The spins turn the opposite way to k as k goes round the point, in Dresselhaus's pattern. Their component along any one axis makes up at most 50% of their squared length, with each direction of k weighted by its splitting squared. Rashba's pattern makes up 0% of the spins' squared length, with the same weights.", "The remaining notes are on the crystal's structure and ground state.", "Another structure of this formula, a measured one (COD 4000567) in space group Ama2, lies 42 meV per atom below the crystal."]}, "run_times": {"this_property": ["r²SCAN single point, 2 runs (8 atoms): 8 s (45 k-points) and 14 s (192 k-points) on 4 vCPUs (AMD EPYC).", "r²SCAN single point with band energies, 2 runs (8 atoms, 108 k-points): 14 s (bands at 4 k-points) and 29 s (bands at 95 k-points) on 4 vCPUs (AMD EPYC).", "r²SCAN+SOC single point with band energies (8 atoms, 4×4×4 k-mesh, with a search for the band edges over many further k-points): 32 s on 16 vCPUs (AMD EPYC).", "Together these used 13 vCPU-minutes."]}}